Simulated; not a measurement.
{"material": "amorphous SiO₂/largely crystalline HfO₂ with an oxide layer of 50% Tb and 50% W", "family": "dipole layers between amorphous silica and largely crystalline hafnia", "design": {"dopant": "W", "codopant": "Tb", "share": 50}, "added_cations_1e14_per_cm2": {"Tb": 3.63, "W": 3.63}, "method": "Learned potentials made this structure. NEP89 quenched the two films, and PET-MAD relaxed them, and then, with every mass set to 25 u, melted the middle of the stack at 5000 K, held it at 3200 K for 4.5 ps, cooled it to 1400 K in 9 ps and then to 100 K, and relaxed it. r²SCAN in our DFT code at 500 eV (PAW, Γ point, dipole correction) then relaxed it for up to 12 steps, towards 0.12 eV/Å. Atoms tagged 0 stayed where the potentials put them, and those tagged 2 moved as one body. The undoped stacks' and crystalline oxides' values were calculated beforehand in our DFT code, with the same PAW files. A threshold shift is the vacuum step of a blank, which is the same stack with a layer of HfO₂, less this stack's. The learned potential is poor for open 4f shells, so it melted Y in place of Tb, and only the DFT relaxation tells the two apart. There Tb is trivalent, with its 4f electrons held in the core, so their levels are left out of the gap.", "check_against_measurements": "This method missed its check: for six elements, differences between mean shifts were 0.32 V off, where 0.25 was allowed and predicting no change gives 0.44. That supports a large change's direction, and not its size. The other quantities are unchecked. No measured shift was compared for Tb. No measured shift was compared for W.", "limits": "There is no silicon channel, gate metal or fixed charge, and the layer was put at the interface by hand. The potentials have no explicit long-range electrostatics. PET-MAD's energies favour large dipoles more than r²SCAN's do, so it probably exaggerates differences between layers. The slab's free faces can set its gap. The melt's height is fixed by an assumed volume for each oxide, which the added thickness mostly repeats.", "note": "This is one small glass. Its step scatters from glass to glass by 0.6 to 1.2 V, depending on the layer, so only the mean of many is a prediction. A state's shares are as our DFT code divides it among the atoms, and another division would give other shares.", "caution": "Some of these results are doubtful; see the notes after them.", "zero_of_the_shifts": "The blank only adds HfO₂ to HfO₂, which should shift nothing, yet its vacuum step lies 0.26 ± 0.05 V from that of the stack with no layer, for an unknown cause. So the zero of these shifts is unsure by about that much, and those from the blank were mostly more negative than the measured ones. This layer's mean shift is negative from the blank and positive from the stack with no layer, so the calculation doesn't show which way it moves a threshold.", "threshold_shift_of_all_cells_V": {"mean": -0.208, "standard_error": 0.063, "cells": 125, "mean_from_the_stack_with_no_layer": 0.048}, "r2SCAN": {"vacuum_step_hafnia_less_silica_eV": -0.418, "slab_gap_eV": 2.82, "highest_filled_state_shares": {"O": 0.96, "Si": 0.0, "Hf": 0.04, "W": 0.0, "Tb": 0.0}, "lowest_empty_state_shares": {"O": 0.36, "Si": 0.01, "Hf": 0.06, "W": 0.56, "Tb": 0.01}, "threshold_shift_V": -0.685, "largest_force_left_eV_per_angstrom": 0.103, "dopants": {"Tb": {"effective_coordination_number": 5.15, "oxygen_bond_angstrom": 2.266, "share_of_its_oxygens_on_Si": 0.52, "share_of_its_oxygens_on_Hf": 0.33}, "W": {"effective_coordination_number": 4.87, "oxygen_bond_angstrom": 1.858, "share_of_its_oxygens_on_Si": 0.1, "share_of_its_oxygens_on_Hf": 0.67}}, "Si_O_Si_bridges": 44, "oxygens_on_one_Si": 9, "O_O_bonds": 0}, "structure_from_the_learned_potentials": {"cell_angstrom": [10.5, 10.5, 30.0], "elements": "O Si O Si O O Si Si O Si O Si O O O O Si O O O O Si Si O O O Si O O O O O Si O O O O Si O O O O Si O O Si Si Si O O O Si O O Si O O O O O O Si Si O O O O O Si Si Si Si O O O O O Hf O Hf O Hf O O O O Hf O O O Hf O O O Hf Hf O O O O O Hf O O O Hf O O O O O Hf Hf Hf Hf Hf Hf O O Hf O O O O Hf Hf O Hf O O Hf O Hf O O O O Hf Hf Hf O O O O W O O O O W O O W W Tb O O O O O Tb O O O Tb O O O O Tb", "tags": "11000111100000111010100001100110101010001001010000001100100111111111110012121112111122121221121111122122122212211212212221221212222211112212121111111111111111111111111111", "positions_angstrom": [[9.037, 8.8, 14.036], [6.711, 3.619, 11.086], [5.775, 4.204, 5.718], [0.482, 7.724, 6.361], [7.397, 4.171, 7.728], [2.77, 3.644, 10.149], [4.909, 8.79, 11.812], [2.196, 7.408, 12.609], [8.041, 2.98, 11.935], [7.151, 4.893, 6.281], [1.87, 5.605, 8.597], [2.647, 4.184, 8.607], [4.549, 8.046, 6.619], [10.038, 4.964, 7.593], [6.854, 2.615, 9.812], [6.788, 5.174, 10.617], [6.347, 6.635, 10.016], [0.224, 9.252, 5.817], [7.654, 7.594, 9.815], [6.677, 8.81, 7.732], [5.516, 3.256, 12.064], [1.114, 0.074, 6.27], [10.056, 5.0, 5.962], [2.691, 8.866, 8.522], [0.391, 0.531, 7.638], [0.989, 6.232, 12.377], [1.855, 3.27, 11.444], [0.072, 7.45, 7.937], [1.223, 1.496, 5.488], [10.102, 6.029, 10.091], [10.076, 10.481, 12.35], [8.544, 4.627, 5.457], [2.641, 8.982, 10.123], [0.797, 4.043, 5.481], [0.608, 10.415, 14.927], [3.434, 2.932, 5.773], [6.98, 10.182, 10.058], [5.918, 7.465, 7.25], [4.088, 4.281, 7.872], [10.306, 6.548, 5.479], [6.062, 10.278, 16.214], [8.363, 1.619, 7.823], [0.286, 5.98, 8.617], [0.381, 3.898, 11.223], [2.669, 10.062, 6.323], [8.758, 3.629, 13.3], [9.507, 0.617, 8.445], [7.537, 9.067, 9.078], [5.611, 6.534, 8.543], [2.092, 7.518, 6.309], [8.942, 9.605, 8.55], [4.738, 3.371, 6.675], [6.068, 9.622, 12.534], [9.838, 1.074, 10.027], [7.131, 2.637, 8.212], [1.788, 3.089, 7.735], [9.178, 5.178, 12.633], [5.706, 2.26, 7.446], [6.842, 6.506, 6.313], [2.861, 6.339, 13.835], [4.03, 9.612, 10.698], [0.498, 0.566, 11.082], [2.234, 4.814, 14.178], [3.798, 8.286, 12.961], [2.445, 3.888, 12.823], [2.415, 7.612, 10.968], [1.205, 8.559, 13.245], [1.337, 9.889, 10.422], [10.494, 9.513, 13.696], [10.421, 5.409, 11.548], [1.808, 2.898, 6.097], [3.081, 8.616, 6.957], [8.866, 5.545, 20.888], [1.9, 9.097, 24.539], [7.842, 2.23, 17.521], [5.4, 9.095, 24.535], [7.243, 9.923, 18.842], [0.407, 9.56, 19.235], [4.446, 3.512, 18.491], [3.651, 2.698, 24.101], [1.736, 5.455, 20.896], [4.633, 7.491, 20.425], [8.701, 0.049, 20.92], [6.928, 3.294, 19.814], [3.653, 4.167, 22.71], [7.152, 4.166, 22.719], [3.054, 4.516, 19.646], [1.909, 6.654, 24.483], [4.133, 6.711, 16.517], [0.15, 4.17, 22.722], [7.15, 2.693, 24.105], [5.687, 5.924, 14.084], [5.515, 9.269, 20.967], [8.9, 6.653, 24.49], [0.111, 6.536, 20.321], [5.334, 10.298, 18.093], [5.854, 1.49, 18.909], [9.288, 2.767, 20.445], [9.445, 8.229, 19.985], [1.904, 3.846, 24.531], [7.154, 1.441, 22.519], [4.575, 7.412, 14.83], [3.658, 6.695, 22.525], [0.142, 1.444, 22.524], [3.357, 4.084, 15.134], [5.403, 5.284, 23.007], [0.148, 9.416, 22.725], [7.153, 6.694, 22.528], [5.206, 5.392, 20.858], [3.649, 9.415, 22.718], [8.898, 3.844, 24.539], [3.207, 3.002, 16.872], [0.518, 1.882, 20.504], [3.652, 7.946, 24.112], [2.746, 7.735, 17.659], [0.15, 7.949, 24.118], [8.9, 5.285, 23.015], [2.124, 4.328, 17.853], [5.401, 1.401, 24.471], [7.15, 7.946, 24.115], [3.649, 1.44, 22.519], [6.824, 4.909, 17.994], [7.152, 9.413, 22.72], [5.402, 6.651, 24.484], [8.089, 1.492, 19.579], [0.149, 2.697, 24.109], [1.544, 1.822, 16.461], [5.401, 0.029, 23.002], [0.152, 6.696, 22.533], [8.898, 9.097, 24.543], [1.899, 0.033, 23.008], [5.398, 3.843, 24.532], [7.489, 8.9, 20.498], [4.191, 8.833, 18.768], [10.025, 3.711, 16.878], [3.694, 0.874, 17.208], [1.898, 1.405, 24.476], [8.898, 0.033, 23.008], [7.089, 5.271, 20.066], [1.903, 5.286, 23.009], [10.062, 0.934, 18.785], [8.896, 1.402, 24.482], [1.383, 0.003, 20.654], [3.564, 6.44, 19.101], [0.016, 5.435, 16.728], [9.104, 6.212, 15.953], [0.858, 4.85, 14.958], [5.427, 7.378, 11.126], [2.119, 2.874, 20.224], [7.491, 9.823, 15.189], [3.246, 0.873, 14.564], [5.419, 2.94, 16.271], [2.424, 0.145, 15.891], [6.291, 3.176, 17.914], [7.589, 0.565, 11.826], [1.525, 9.595, 17.528], [1.301, 6.772, 16.662], [1.559, 1.684, 11.552], [6.626, 8.13, 14.987], [6.535, 7.235, 19.694], [7.862, 6.442, 14.22], [3.291, 8.984, 15.814], [8.739, 10.13, 16.368], [7.596, 4.174, 14.289], [9.852, 1.753, 16.087], [9.737, 2.623, 14.005], [1.436, 7.806, 19.403], [7.588, 0.742, 14.117], [10.187, 5.761, 18.5], [5.403, 3.795, 14.158]]}, "structure_after_r2SCAN": {"cell_angstrom": [10.5, 10.5, 30.0], "elements": "O Si O Si O O Si Si O Si O Si O O O O Si O O O O Si Si O O O Si O O O O O Si O O O O Si O O O O Si O O Si Si Si O O O Si O O Si O O O O O O Si Si O O O O O Si Si Si Si O O O O O Hf O Hf O Hf O O O O Hf O O O Hf O O O Hf Hf O O O O O Hf O O O Hf O O O O O Hf Hf Hf Hf Hf Hf O O Hf O O O O Hf Hf O Hf O O Hf O Hf O O O O Hf Hf Hf O O O O W O O O O W O O W W Tb O O O O O Tb O O O Tb O O O O Tb", "tags": "11000111100000111010100001100110101010001001010000001100100111111111110012121112111122121221121111122122122212211212212221221212222211112212121111111111111111111111111111", "positions_angstrom": [[8.966, 8.974, 13.964], [6.691, 3.661, 11.054], [5.775, 4.204, 5.718], [0.482, 7.724, 6.361], [7.397, 4.171, 7.728], [2.793, 3.653, 10.135], [4.87, 8.943, 11.751], [2.144, 7.587, 12.555], [8.059, 3.132, 11.864], [7.151, 4.893, 6.281], [1.87, 5.605, 8.597], [2.647, 4.184, 8.607], [4.549, 8.046, 6.619], [10.038, 4.964, 7.593], [6.865, 2.633, 9.802], [6.674, 5.23, 10.644], [6.3, 6.695, 10.024], [0.224, 9.252, 5.817], [7.644, 7.598, 9.819], [6.677, 8.81, 7.732], [5.521, 3.165, 12.0], [1.114, 0.074, 6.27], [10.056, 5.0, 5.962], [2.691, 8.866, 8.522], [0.391, 0.531, 7.638], [0.981, 6.352, 12.315], [1.858, 3.356, 11.433], [0.072, 7.45, 7.937], [1.223, 1.496, 5.488], [10.066, 6.088, 10.055], [10.007, 10.614, 12.27], [8.544, 4.627, 5.457], [2.619, 9.105, 10.093], [0.797, 4.043, 5.481], [0.54, 10.644, 14.787], [3.434, 2.932, 5.773], [6.978, 10.186, 10.046], [5.918, 7.465, 7.25], [4.088, 4.281, 7.872], [10.306, 6.548, 5.479], [5.99, 10.508, 16.157], [8.363, 1.619, 7.823], [0.286, 5.98, 8.617], [0.402, 4.008, 11.192], [2.669, 10.062, 6.323], [8.691, 3.817, 13.246], [9.507, 0.617, 8.445], [7.537, 9.067, 9.078], [5.611, 6.534, 8.543], [2.092, 7.518, 6.309], [8.942, 9.605, 8.55], [4.738, 3.371, 6.675], [6.02, 9.748, 12.515], [9.833, 1.173, 9.976], [7.131, 2.637, 8.212], [1.788, 3.089, 7.735], [9.152, 5.328, 12.56], [5.706, 2.26, 7.446], [6.842, 6.506, 6.313], [2.821, 6.554, 13.746], [4.013, 9.756, 10.621], [0.474, 0.681, 11.051], [2.163, 5.05, 14.053], [3.723, 8.501, 12.876], [2.489, 4.065, 12.746], [2.377, 7.738, 10.92], [1.112, 8.709, 13.163], [1.325, 10.028, 10.362], [10.417, 9.678, 13.63], [10.412, 5.509, 11.517], [1.808, 2.898, 6.097], [3.081, 8.616, 6.957], [8.708, 5.992, 20.584], [1.764, 9.555, 24.214], [7.738, 2.626, 17.268], [5.264, 9.552, 24.21], [7.19, 10.36, 18.574], [0.26, 9.957, 18.958], [4.372, 3.925, 18.286], [3.515, 3.155, 23.777], [1.593, 5.844, 20.598], [4.476, 7.968, 20.132], [8.624, 0.475, 20.619], [6.839, 3.76, 19.553], [3.517, 4.625, 22.386], [7.017, 4.623, 22.395], [3.016, 4.923, 19.481], [1.773, 7.112, 24.159], [4.021, 6.986, 16.372], [0.014, 4.628, 22.398], [7.014, 3.15, 23.781], [5.598, 6.183, 13.901], [5.389, 9.85, 20.533], [8.764, 7.111, 24.166], [-0.023, 6.939, 20.039], [5.225, 10.677, 18.038], [5.761, 1.924, 18.716], [9.21, 3.214, 20.107], [9.297, 8.63, 19.68], [1.768, 4.303, 24.206], [7.019, 1.898, 22.195], [4.55, 7.68, 14.726], [3.523, 7.153, 22.2], [0.007, 1.902, 22.2], [3.273, 4.373, 15.043], [5.267, 5.742, 22.683], [0.012, 9.873, 22.401], [7.018, 7.151, 22.204], [5.071, 5.819, 20.542], [3.513, 9.873, 22.394], [8.763, 4.302, 24.214], [3.082, 3.338, 16.752], [0.422, 2.302, 20.175], [3.516, 8.404, 23.787], [2.578, 8.067, 17.408], [0.014, 8.406, 23.794], [8.765, 5.743, 22.69], [2.039, 4.722, 17.671], [5.266, 1.859, 24.146], [7.015, 8.403, 23.791], [3.514, 1.898, 22.195], [6.708, 5.322, 17.679], [7.017, 9.87, 22.396], [5.266, 7.109, 24.16], [7.969, 1.94, 19.329], [0.013, 3.155, 23.784], [1.494, 2.129, 16.262], [5.266, 0.487, 22.677], [0.017, 7.154, 22.209], [8.763, 9.554, 24.218], [1.763, 0.49, 22.683], [5.262, 4.301, 24.207], [7.396, 9.328, 20.211], [3.976, 9.212, 18.525], [10.017, 3.958, 16.77], [3.63, 1.175, 17.004], [1.763, 1.863, 24.151], [8.763, 0.49, 22.684], [6.954, 5.735, 19.739], [1.768, 5.744, 22.684], [9.954, 1.34, 18.463], [8.761, 1.86, 24.158], [1.255, 0.419, 20.354], [3.405, 6.851, 18.894], [-0.058, 5.682, 16.543], [8.997, 6.381, 15.757], [0.77, 5.068, 14.786], [5.386, 7.516, 11.08], [2.052, 3.246, 19.921], [7.42, 10.009, 15.173], [3.134, 1.136, 14.306], [5.304, 3.211, 16.073], [2.374, 0.451, 15.696], [6.19, 3.577, 17.668], [7.522, 0.728, 11.793], [1.394, 9.955, 17.275], [1.161, 7.092, 16.402], [1.525, 1.784, 11.57], [6.579, 8.313, 14.981], [6.378, 7.706, 19.406], [7.782, 6.678, 14.035], [3.224, 9.286, 15.621], [8.693, 10.277, 16.328], [7.474, 4.382, 14.138], [9.772, 1.959, 16.036], [9.683, 2.841, 13.954], [1.284, 8.213, 19.148], [7.566, 0.905, 14.069], [10.067, 6.099, 18.275], [5.263, 4.041, 13.987]]}, "notes_on_the_results": {"known_limit": "Where our DFT code holds a lanthanide's 4f shell in the core, it uses pslibrary's PAW files with an added f projector. That projector was set by agreement with VASP, so a repeat in VASP isn't wholly independent. "}, "run_times": ["melt and quench of 2 cells with the learned potential PET-MAD, 64 runs (170 atoms): 2,822 to 5,839 s each on 4 vCPUs (AMD EPYC, Intel Xeon).", "r²SCAN relaxation in our DFT code, 128 runs (170 atoms): 163 to 1,241 s each on 16 vCPUs (AMD EPYC, Intel Xeon).", "HSE06 single point in our DFT code, 3 runs (170 atoms): 606 to 1,069 s each on 16 vCPUs (AMD EPYC, Intel Xeon)."]}